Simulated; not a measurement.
{"formula": "Ta5VRh2", "space_group": "P-4m2", "property": "optical response and colour of a metal", "method": {"name": "r²SCAN", "program": "dft", "known_error": "In our tests on 21 metals, its reflectance near 633 nm missed the measured one by 4 percentage points in the median, but by 19 to 28 in copper, TiN and AuAl₂, and in an earlier test by 38 in VN."}, "notes": ["The spectrum is that of independent particles, without local fields or spin–orbit coupling. The free electrons' damping isn't calculated, but taken as 0.1 eV. The transitions between bands are smeared by 0.1 eV, and their lifetimes, which would smooth peaks and dips, are left out.", "A reflectance is a flat surface's at normal incidence, and the colour is that of its mirror reflection in daylight. They and ε are means over polarisations. The film is free-standing and has that mean ε, and the sunlight is AM1.5G. The sphere is far smaller than the wavelength, and a value for a range is a mean over photon energy.", "The lowest plasmon is taken as the first energy at which ε₁ rises through zero with an ε₂ under 2, or under 5 if that zero is sharp. The strongest peak of energy loss can lie far higher. Over 8 eV ε₁ often grazes zero, so the plasmon can be many eV wide, and another zero could have counted. Its energy hasn't been tested against measurement."], "structure": {"cell": {"a": 5.106, "c": 5.034}, "sites": [["Ta", "1a", 0, 0, 0], ["Ta", "4k", 0.2496, 0.5, 0.2528], ["V", "1d", 0, 0, 0.5], ["Rh", "2g", 0, 0.5, 0.7502]], "relaxed_in": "r²SCAN", "starting_structure": "a calculated one from the Open Quantum Materials Database"}, "values": {"unscreened_plasma_energy_of_free_electrons_eV": 3.6, "least_unscreened_plasma_energy_over_polarisations_eV": 3.53, "polarisation_of_plasmon_and_onset": "none, as they are those of the mean ε", "lowest_plasmon_eV": 22.95, "interband_onset_eV": null, "reflectance_percent": {"450 nm": 66, "550 nm": 67, "633 nm": 65, "650 nm": 65}, "permittivity_at_633_nm": {"ε1": -2.2, "ε2": 41}, "interband_ε2": {"0.5 eV": 94, "0.75 eV": 72, "1 eV": 52, "1.25 eV": 46, "1.5 eV": 46, "2 eV": 40, "3 eV": 16, "5 eV": 11}, "plasmonic_quality_−ε1/ε2_at_633_nm": 0.05, "colour_CIELAB": {"L*": 85, "a*": -3, "b*": 1, "C*": 3}, "sunlight_absorbed_by_an_opaque_piece_percent": 34, "daylight_through_a_10_nm_film_percent": 10, "width_of_hyperbolic_range_eV": 0.0, "absorption_of_a_small_sphere_in_water_um2_per_um3": {"400 to 700 nm": 9.7, "700 to 1350 nm": 2.9}, "mean_interband_ε2_from_800_to_2500_nm": 59}, "ground_state": {"method": "r²SCAN", "program": "dft", "energy_above_hull_meV_per_atom": 26, "magnetic_order": "none"}, "notes_on_the_results": {"notes": ["The free electrons' plasma energy is 3.60 eV (3.6 across c and 3.5 along c). The mean ε₁ first rises through zero at 0.33 eV, but with an ε₂ of 114 that is too damped to count as a plasmon. The lowest zero that is sharp, or has little loss, is the plasmon at 22.95 eV.", "Up to 8 eV, the mean ε₂ of the transitions between bands has a local peak of 94 at 0.5 eV. It is already over 1 at 0.3 eV, the lowest energy that is looked at, so no onset is given. A clear window, in which it stays under 1 just above the plasmon, is looked for only where the plasmon lies under 5 eV.", "The absorption of a small sphere of it in water has no strong, clear peak between 0.5 and 5 eV, but rises to 47 μm² per μm³ by 5 eV. The sphere's plasmon needs ε₁ near −3.5 and a small ε₂."]}, "run_times": {"this_property": ["r²SCAN single point with independent-particle optics (8 atoms, 432 k-points, 137 bands, k·p interpolation between the k-points): 91 s on 4 vCPUs (AMD EPYC)."]}}